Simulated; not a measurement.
{"formula": "PaBr4", "space_group": "I4_1/amd", "property": "lattice thermal conductivity", "of": {"temperature_K": 300}, "method": {"name": "the phonons' Boltzmann equation by relaxation times, with three-phonon and isotope scattering but none by spins, and wave-like tunnelling between branches, on forces from r²SCAN+rVV10", "program": "The DFT code and phono3py 4.13, with our own scripts for the force constants", "known_error": "In our tests near 300 K, some in PBEsol, crystals that were too anharmonic for this method or had imaginary modes came out at 0.3 to 4 times the measured value."}, "notes": ["The forces are those of the antiferromagnetic state that was calculated, at 0 K. Heat that the spins carry is left out, and so is their scattering of phonons. That scattering would lower the lattice's part, above all where the spins are disordered. In our test at 300 K, MnF₂, MnO and MnTe, and NiO and Fe₂O₃ with a U, came out at 0.7 to 1.4 times their measured conductivities, but Cr₂O₃ at 3.4 times.", "Pa is taken as one isotope, and the defects that radioactive decay leaves in a real crystal, which lower its conductivity, are left out.", "The vibrations are calculated without spin–orbit coupling, which can shift them with such heavy atoms.", "The remaining notes are on the crystal's structure and ground state.", "Few compounds of Pa have been made, so a missing competing phase is likelier than usual.", "A partly filled 5f shell has several states in r²SCAN, and a calculation can end in one that is up to 0.1 eV per atom above the lowest, with another gap and another ranking of the magnetic orders.", "r²SCAN puts the filled 5f levels of protactinium too high and the empty ones too low, so the real gap may be much wider than r²SCAN's, as it was by 1.5 to 2 eV in our tests of three dioxides.", "With spin–orbit coupling a gap in r²SCAN+rVV10 is usually too narrow, so it needn't be nearer the real one than the gap without.", "r²SCAN+rVV10 can choose the wrong magnetic order, or give one to a crystal that really has none."], "caution": "Some of these results are doubtful; see the notes after them.", "structure": {"origin_choice": 2, "cell": {"a": 8.846, "c": 7.978}, "sites": [["Pa", "4a", 0, 0.75, 0.125], ["Br", "16h", 0, 0.0621, 0.2012]], "relaxed_in": "r²SCAN+rVV10", "starting_structure": "a measured one from the Crystallography Open Database"}, "values": {"conductivity_W_per_m_K": null}, "ground_state": {"method": "r²SCAN+rVV10", "program": "dft", "energy_above_hull_meV_per_atom": 0, "magnetic_order": "antiferromagnetic"}, "notes_on_the_results": {"notes": ["The conductivity isn't settled, since the fitted force constants give imaginary phonons, among them one of 10i cm⁻¹ at Γ, moving the atoms mostly perpendicular to c, with 100% of its kinetic energy on Br, which may be the fit's error or a real instability.", "With the imaginary modes simply left out, phono3py gives 0.90 W/(m K) at 300 K, as a mean over directions, with principal values from 0.64 to 1.0. That is by relaxation times and tunnelling, and without four-phonon scattering. It may be far off, and counts as no value. In our test in DFT, five real crystals with modes of up to 110i cm⁻¹ came out at 0.3 to 1.9 times their measured conductivities.", "Its harmonic spectrum, by frozen waves, isn't settled, since shifts of the atoms by about 0.003 Å changed the energy or the moments by more than harmonic forces allow. So its stability isn't known, and the same may have spoilt the numbers here.", "The remaining notes are on the crystal's structure and ground state.", "The ground state's moments on protactinium are the spins alone, without the orbital moments that spin–orbit coupling brings. The real moments on protactinium, and their order, may be quite different, or they may vanish."]}, "run_times": {"this_property": ["Drawing of randomly displaced supercells: 1 s on 4 vCPUs (Intel Xeon).", "r²SCAN+rVV10 single point, 86 runs (spin-polarised): from 20 s (30 atoms, 9 k-points) to 93 s (50 atoms, 12 k-points) on 16 vCPUs, summing to 65 min.", "PBEsol+U single point, 5 runs (10 atoms, spin-polarised): from 12 s (3×3×3 k-mesh, light settings) to 40 s (5×5×5 k-mesh) on 4 vCPUs (AMD EPYC), summing to 99 s.", "PBEsol+U search for the lowest filling of the orbitals, 2 runs (10 atoms, 2×2×2 k-mesh, spin-polarised, light settings): 6 to 78 s each on 4 vCPUs (AMD EPYC).", "PBEsol+U relaxation (10 atoms, 3×3×3 k-mesh, spin-polarised, 5 steps): 50 s on 4 vCPUs (AMD EPYC).", "PBEsol+U single point with band energies, 3 runs (10 atoms, 5×5×5 k-mesh, spin-polarised): from 43 s (bands at 9 k-points) to 58 s (bands at 37 k-points) on 4 vCPUs (AMD EPYC), summing to 2.4 min.", "PBEsol+U DFPT permittivity and Born charges with their ground state (10 atoms, 45 k-points, 96-point k-mesh for the field's response in a reduced basis, 240-point k-mesh for the sum of the electric susceptibility, spin-polarised): 2.4 min on 16 vCPUs (AMD EPYC).", "phono3py, harmonic phonons, after a fit of force constants to given forces (10 atoms, 882 q-points): 15 s on 16 vCPUs (AMD EPYC).", "phono3py, phonon Boltzmann transport by relaxation times with three-phonon scattering, after a fit of force constants to given forces (10 atoms, 882 q-points): 65 s on 16 vCPUs (AMD EPYC).", "Together these used 19 vCPU-hours."]}}